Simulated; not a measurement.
{"formula": "C6H6AgNO3S", "space_group": "P2_1/c", "property": "point defect", "of": {"defect": "C vacancy", "site": ["C", "4e", 0.3812, 0.0334, 0.7633]}, "method": {"name": "r²SCAN+rVV10 supercell at one k-point, searched from several starting structures in PBEsol, corrected for its size, and set against HSE06's band edges", "program": "VASP 6.6.1, with our DFT code for the band edges and the permittivity, and pydefect 0.10.1 for the correction"}, "notes": ["Only the nearest neighbours are listed, so longer bonds may be left out.", "The remaining notes are on the crystal's structure and ground state.", "r²SCAN+rVV10 puts Cu's and Ag's filled d levels too high, so such a compound's gap is typically 0.6 to 1.1 eV too narrow, and can close."], "caution": "Some of these results are doubtful; see the notes after them.", "values": {"stable_charges": null, "transition_levels": null, "formation_energy_with_fermi_level_at_valence_band_top_eV": null, "formation_energy_with_fermi_level_in_mid_gap_eV": null}, "structure": {"cell": {"a": 9.104, "b": 8.778, "c": 9.383, "beta": 100.9}, "sites": [["Ag", "4e", 0.0398, 0.2173, 0.1153], ["C", "4e", 0.3257, 0.093, 0.6258], ["C", "4e", 0.3716, 0.615, 0.7571], ["C", "4e", 0.3812, 0.0334, 0.7633], ["C", "4e", 0.4224, 0.1648, 0.5476], ["C", "4e", 0.4265, 0.676, 0.8941], ["C", "4e", 0.4674, 0.5433, 0.6793], ["O", "4e", 0.1067, 0.5046, 0.7608], ["O", "4e", 0.1247, 0.7263, 0.2069], ["O", "4e", 0.1652, 0.5822, 0.5285], ["N", "4e", 0.1712, 0.0803, 0.5673], ["H", "4e", 0.127, -0.0101, 0.613], ["H", "4e", 0.1519, 0.0657, 0.4573], ["H", "4e", 0.3053, 0.522, 0.3231], ["H", "4e", 0.3513, 0.7319, 0.9546], ["H", "4e", 0.3789, 0.2103, 0.4403], ["H", "4e", 0.4221, 0.4945, 0.5744], ["S", "4e", 0.1792, 0.6202, 0.6827]], "relaxed_in": "r²SCAN+rVV10", "starting_structure": "a measured one from the Crystallography Open Database"}, "ground_state": {"method": "r²SCAN+rVV10", "program": "our DFT code", "energy_above_hull_meV_per_atom": 235, "magnetic_order": "none"}, "notes_on_the_results": {"notes": ["Charges from +2 to −2 were calculated, in a supercell of 72 atoms whose images lie 8.8 Å apart. There, at one mean-value k-point, away from Γ, VASP relaxed 14 defect structures with PBEsol, and then, with r²SCAN+rVV10, the best at each charge that the defect held. A relaxation stops, often at its first step in the second functional, once it is predicted to gain under 4 meV more in the first or 8 meV in the second, and that gain is counted. One that runs out of steps may have up to 50 meV left. The size correction (after Kumagai and Oba) uses a static permittivity of 4.2 to 5.2 by axis. Of three sites it is on the one that is lowest at a charge of 0, by 0.32 and 0.82 eV in PBEsol. Its other charges were started only there, and on another site its levels may differ. Of the six sites that C has, only three were calculated.", "The band edges are HSE06's, by our DFT code, 4.2 eV apart. Aligned by the mean electrostatic potential, HSE06's valence-band top lies 0.51 eV below r²SCAN+rVV10's, and its conduction-band bottom 0.41 eV above r²SCAN+rVV10's, whose gap is 3.30 eV with the supercell's settings. Unless it is said below, a deep level stays put while those edges move, so its depth changes by that edge's shift.", "The defect's levels aren't settled, since at a charge of +1 a run didn't finish or didn't settle, and at a charge of −2 the whole cell rearranged.", "The study goes on without counting those runs of the defect, so none of the numbers below is settled. That leaves no calculated state at a charge of +1, though one there may be stable. It may lie far lower, so any formation energy below may be far too high, and any charge beyond those that were calculated is a guess. As the Fermi level rises through the gap, the defect's charge goes from 0 to −1. (0/−1) lies 3.83 eV above the valence-band top and 0.40 eV below the conduction-band bottom.", "At a charge of 0, one H atom nearby moves 2.7 Å, into the empty site, and then has 1 C at 1.11 Å, and 3 atoms have between them formed 1 C–H bond of 1.11 Å and 1 C–C bond of 1.51 Å. At a charge of −1, with one unpaired electron and 55% of the atoms' spin on two C, one H atom nearby moves 2.8 Å, into the empty site, and then has 1 C at 1.12 Å, and 3 atoms have between them formed 1 C–H bond of 1.12 Å and 1 C–C bond of 1.50 Å.", "Formation energy, not settled: 1.40 eV with the Fermi level in mid-gap (1.40 eV at the valence-band top and 1.01 eV at the conduction-band bottom), with a chemical potential, counted from the element at 0 K, of 0.00 eV for C, in equilibrium with elemental C, solid H₂O from the Materials Project, solid (NH₄)₄(CO₃)(HCO₃)₂·H₂O from the Materials Project and solid NH₄HCO₃ from the Materials Project. By these energies the crystal can't form from H₂, N₂ and O₂ at 1000 K and 1 bar (−0.71 eV for H, −1.03 eV for N and −1.10 eV for O), so, of the growths that its competing phases allow, the one that needs the least of those gases is taken, whether or not it is the best. These energies put the crystal 235 meV per atom above its competing phases of other formulas, so it is taken as level with them, which narrows the chemical potentials' range or fixes them.", "At a charge of −1 the defect can capture a hole from the valence-band top, which frees 3.83 eV. Its luminescence isn't settled, since its levels aren't, so these numbers are only for information. The atoms then move, by 3.2 amu^½ Å in mass-weighted distance, and give 0.58 eV to phonons, so the emission peaks at 3.25 eV. Of that relaxation, 0.23 eV is the correction for the cell's size, mostly for the ions' polarisation beyond it. The motion and its forces are only those within the cell. By the forces that set off that motion, the phonons' mean energy is 123 meV, and so the Huang–Rhys factor is 4.7. That makes the band 0.63 eV wide at half its height in the cold, and 0.63 eV at 300 K. The two states' parabolas cross 4.6 eV up, which is the classical barrier to capture without light. Any error in HSE06's gap passes into these energies.", "At a charge of +1 and −2 at least one starting structure didn't settle, or rearranged the whole cell, and is left out.", "These further numbers aren't settled. Another state at a charge of −2 isn't counted, since the whole cell rearranged. If it is counted, then by r²SCAN+rVV10's own states, at +2, 0, −1 and −2, (0/−2) lies 1.35 eV below the conduction-band bottom."], "on_the_method": {"known_error": "This sort of defect wasn't checked systematically, but donors' levels deeper than 0.1 eV were 0.4 eV from measured ones on average, and anion vacancies' 0.6 eV; formation energies were 0.5 eV off for Schottky and Frenkel pairs, nearly all in halides, and a like calculation of neutral oxygen vacancies was 0.8 eV off."}}, "run_times": {"this_property": ["Our DFT code, r²SCAN single point, 2 runs (72 atoms): 11 s (18 k-points) and 20 s (60 k-points) on 16 vCPUs (AMD EPYC).", "Our DFT code, r²SCAN single point with band energies, 5 runs (72 atoms): from 12 s (24 k-points, bands at 4 k-points) to 28 s (18 k-points, bands at 47 k-points) on 16 vCPUs (AMD EPYC), summing to 1.8 min.", "Our DFT code, HSE06 single point with band energies (72 atoms, 8 k-points, bands at 1 k-point): 2.1 min on 32 vCPUs (Intel Xeon).", "Our DFT code, r²SCAN DFPT Γ-point phonons, permittivity and Born charges with their ground state (72 atoms, 18 k-points, further k-points of its own for the field's response): 3.9 min on 16 vCPUs (AMD EPYC).", "pydefect, finite-size charge corrections, 16 runs: 2 to 4 s each on 4 vCPUs, summing to 39 s.", "Its runs, timed or not, include those on the perfect crystal, and any on an element, but not those behind its hull of competing phases."]}}